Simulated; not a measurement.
{"formula": "Pt2CuZn", "space_group": "I4/mmm", "property": "surface energy and work function", "of": {"face": "(1 0 1)", "terminations": ["Zn, with Pt at 0.86 Å beneath it as cut", "Pt, with Cu at 0.86 Å beneath it as cut"]}, "method": {"name": "r²SCAN on a slab", "program": "dft", "known_error": "In our r²SCAN tests, work functions were 0.2 eV too low on average and up to 0.7 (37 faces of 16 crystals), and five elements' mean surface energies within 21% of measurement; compounds' are untested."}, "notes": ["The surface stress is rough: in our test on one face of a metal, it went from 0.8 to 1.9 N/m with the mesh and the thickness.", "The cut breaks 25.1 Pt–Zn (2.64 Å), 12.5 Cu–Zn (2.81 Å), 12.5 Pt–Cu (2.64 Å) and 12.5 Pt–Pt (2.81 Å) bonds per nm², for the two new faces together.", "The slab's two sides differ, so its energy and stress are their means, and any pair of numbers is in the order of the terminations.", "The slab is bare and stoichiometric. A learned potential (PET-OMat) chose its cut and starting positions, from which r²SCAN relaxed it, with its middle held. A reconstruction may have been missed, and no other thickness was tried.", "The values leave out spin–orbit coupling."], "values": {"mean_surface_energy_J_per_m2": 2.04, "work_function_eV": [4.45, 5.13], "mean_tensile_surface_stress_averaged_over_directions_N_per_m": 1.8, "outer_atoms_move_out_from_slab_middle_A": [{"Zn": -0.16}, {"Pt": -0.2}]}, "structure": {"cell": {"a": 3.978, "c": 6.972}, "sites": [["Pt", "4d", 0, 0.5, 0.25], ["Cu", "2a", 0, 0, 0], ["Zn", "2b", 0, 0, 0.5]], "relaxed_in": "r²SCAN", "starting_structure": "a calculated one from the Alexandria database", "slab": {"atoms": 20, "thickness_A": 17.3, "surface_cell": {"a": 3.98, "b": 4.48, "gamma": 116.4}}}, "ground_state": {"method": "r²SCAN", "program": "dft", "energy_above_hull_meV_per_atom": 0, "magnetic_order": "none"}, "notes_on_the_results": {"notes": ["Another cut of this face gives 2.03 J/m², as the mean of its two sides.", "Another cut of this face gives 2.0 J/m²."]}, "run_times": {"this_property": ["The learned potential PET-OMat, first guess at the structure, which DFT may not use (4 atoms): 7 s on 4 vCPUs (Intel Xeon).", "The learned potential PET-OMat, screening and relaxations of candidate slabs, 3 runs (at most 112 atoms): from 28 s (1 face) to 2.1 min (13 faces) on 16 vCPUs, summing to 3.0 min.", "r²SCAN relaxation in a fixed cell, 6 runs (cell with vacuum, 4 steps): from 30 s (20 atoms, 100 k-points) to 3.8 min (40 atoms, 54 k-points) on 16 vCPUs, summing to 7.5 min.", "r²SCAN single point, 8 runs: from 23 s (8 atoms, 1,900 k-points) to 3.0 min (40 atoms, 104 k-points, cell with vacuum) on 16 vCPUs, summing to 9.1 min.", "r²SCAN single point, 3 runs (4 atoms): from 38 s (3,900 k-points) to 69 s (3,724 k-points) on 4 vCPUs (AMD EPYC), summing to 2.5 min.", "Together these used 5.4 vCPU-hours.", "These runs were for 6 cuts of its faces together."]}}